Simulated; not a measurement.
{"formula": "AgSnSbTe3", "space_group": "P2_1/m", "property": "spin–orbit splittings at the band edges", "method": {"name": "r²SCAN with spin–orbit coupling", "program": "dft", "known_error": "In our tests on 11 semiconductors with no atom heavier than tellurium, r²SCAN's split-off energies were typically 5% under the measured ones (in Carrier and Wei, arXiv:cond-mat/0403409), while its gaps are usually too narrow, and its spin splittings have had only one test against measurement (Sakano et al., arXiv:1205.3005)."}, "notes": ["The bands, and so the gap, were made self-consistent with spin–orbit coupling, with no atom moved.", "The crystal has an inversion, which with time reversal keeps every level twofold, so no band's spins are split.", "Coordinates of k are in the reciprocal axes of the conventional cell.", "The remaining notes are on the crystal's structure and ground state.", "r²SCAN+rVV10 puts Cu's and Ag's filled d levels too high, so such a compound's gap is typically 0.6 to 1.1 eV too narrow, and can close."], "caution": "Some of these results are doubtful; see the notes after them.", "structure": {"cell": {"a": 8.74, "b": 4.293, "c": 9.81, "beta": 101.67}, "sites": [["Ag", "2e", 0.0689, 0.25, 0.0848], ["Sn", "2e", 0.2038, 0.25, 0.7818], ["Sb", "2e", 0.6805, 0.25, 0.6323], ["Te", "2e", 0.0871, 0.25, 0.3733], ["Te", "2e", 0.5782, 0.25, 0.3327], ["Te", "2e", 0.7304, 0.25, 0.9831]], "relaxed_in": "r²SCAN+rVV10", "starting_structure": "a calculated one from the Alexandria database"}, "values": {"r²SCAN_gap_without_the_coupling_eV": 0.38, "r²SCAN_gap_with_the_coupling_eV": 0.31, "valence_top_at": "near k = (0.15, 0.05, −0.23)", "conduction_bottom_at": "near k = (0, 0.44, 0.19)", "valence_spin_splitting_meV": 0, "valence_spin_splitting_coefficient_α_eV_Å": 0, "conduction_spin_splitting_meV": 0, "conduction_spin_splitting_coefficient_α_eV_Å": 0}, "ground_state": {"method": "r²SCAN+rVV10", "program": "dft", "energy_above_hull_meV_per_atom": 52, "magnetic_order": "none"}, "notes_on_the_results": {"notes": ["In so narrow a gap the coupling may have inverted the bands, which this calculation doesn't check.", "Without the coupling, neither edge is a threefold level that lies clear of the other bands, so no split-off energy is given."]}, "run_times": {"this_property": ["r²SCAN single point, 2 runs (12 atoms): 10 s (30 k-points) and 21 s (120 k-points) on 4 vCPUs (AMD EPYC).", "r²SCAN single point with band energies, 4 runs (12 atoms, 72 k-points): from 12 s (bands at 45 k-points) to 16 s (bands at 119 k-points) on 16 vCPUs (AMD EPYC), summing to 57 s.", "r²SCAN+SOC single point with band energies (12 atoms, 48 k-points, with a search for the band edges over many further k-points): 22 s on 16 vCPUs (AMD EPYC).", "Together these used 23 vCPU-minutes."]}}